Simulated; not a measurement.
{"formula": "Ca3Rh6Si5", "space_group": "Pmmn", "property": "plasma frequency and Fermi velocity", "method": {"name": "r²SCAN", "program": "The DFT code and BoltzTraP2 26.3.1", "known_error": "In our tests on 28 metals, its plasma frequencies missed the measured ones by 13% in the median and were mostly too high, most of all in the magnets Fe and FeSn, at 1.7 and 2.6 times the measured."}, "notes": ["BoltzTraP2 interpolated the bands from 1398 irreducible k-points. The sums over the Fermi surface are at 300 K, without spin–orbit coupling. The plasma frequency is Drude's, unscreened. All electrons are taken to have one mean free path λ, which isn't calculated. Correlations that make electrons heavier are left out."], "structure": {"origin_choice": 2, "cell": {"a": 3.925, "b": 12.513, "c": 9.726}, "sites": [["Ca", "2a", 0.25, 0.25, 0.2408], ["Ca", "4e", 0.25, 0.5994, 0.2493], ["Rh", "2b", 0.25, 0.75, 0.0093], ["Rh", "2b", 0.25, 0.75, 0.5303], ["Rh", "4e", 0.25, 0.0805, 0.4881], ["Rh", "4e", 0.25, 0.5506, 0.9], ["Si", "2a", 0.25, 0.25, 0.5913], ["Si", "4e", 0.25, 0.1242, 0.9924], ["Si", "4e", 0.25, 0.5731, 0.6496]], "relaxed_in": "r²SCAN", "starting_structure": "a calculated one from the Alexandria database"}, "values": {"plasma_frequency_eV": 3.02, "rms_fermi_velocity_1e5_m_per_s": 4.31, "resistivity_times_mean_free_path_1e-16_ohm_m2": 24.6, "lowest_plasma_frequency_eV": 1.66, "highest_plasma_frequency_eV": 4.22, "resistivity_times_mean_free_path_along_best_axis_1e-16_ohm_m2": 13.2, "resistivity_times_mean_free_path_along_worst_axis_1e-16_ohm_m2": 74.7}, "ground_state": {"method": "r²SCAN", "program": "dft", "energy_above_hull_meV_per_atom": 69, "magnetic_order": "none"}, "notes_on_the_results": {"notes": ["The plasma frequency is 4.22 eV along a, 2.61 along b and 1.66 along c, with a root mean square of 3.02. On their own k-mesh, these sums have 0.32 states per eV and atom at the Fermi level.", "The resistivity times λ is 13.2 × 10⁻¹⁶ Ω m² along a, 30.7 along b and 74.7 along c, with a harmonic mean of 24.6."]}, "run_times": {"this_property": ["r²SCAN single point with band energies, 11 runs (28 atoms, 96 k-points): from 37 s (bands at 40 k-points) to 2.5 min (bands at 552 k-points) on 16 vCPUs (Intel Xeon), summing to 16 min.", "BoltzTraP2, band interpolation and Boltzmann transport, 5 runs (28 atoms, 12 bands): from 3 s (216 irreducible k-points) to 11 s (1,398 irreducible k-points) on 4 vCPUs (Intel Xeon), summing to 29 s.", "Together these used 4.4 vCPU-hours."]}}